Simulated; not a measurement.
{"formula": "V2Si4O11", "space_group": "P-1", "property": "electric field gradients and quadrupole couplings", "method": {"name": "r²SCAN+U (U = 1 eV on V)", "program": "dft", "known_error": "In our tests on 74 crystals, none a known magnet or with a U, 83 quadrupole couplings lay typically 10% from the measured ones, but small ones can be far off, and in four salts with nearly degenerate d orbitals Fe's Mössbauer splittings were mostly 1.6 to 3 times too large."}, "notes": ["The gradients are for atoms at rest. Vzz is the tensor's principal value of largest size. A coupling is the size of eQVzz/h, for the isotope's tabulated quadrupole moment Q (Stone, IAEA, INDC(NDS)-0833, 2021). A site's number counts its element's sites in the structure's order.", "The gradients are those of the magnetic state, whose order, uneven filling of the orbitals or slight distortion can give a site a gradient or an asymmetry that the structure's symmetry forbids. Where it makes a site's atoms differ, the largest is given. An NQR line leaves out the hyperfine field of that order, which would split it.", "The remaining notes are on the crystal's structure and ground state.", "In our tests on oxides, the gap in r²SCAN with a U missed measured ones by 0.5 eV on average, and was about as often too wide as too narrow.", "r²SCAN+U can choose the wrong magnetic order, or give one to a crystal that really has none."], "caution": "Some of these results are doubtful; see the notes after them.", "structure": {"cell": {"a": 6.898, "b": 7.203, "c": 8.527, "alpha": 100.02, "beta": 102.67, "gamma": 102.69}, "sites": [["V", "2i", 0.136, 0.3758, 0.1141], ["V", "2i", 0.3656, 0.6223, 0.8873], ["Si", "2i", 0.01, 0.2116, 0.7246], ["Si", "2i", 0.2789, 0.6205, 0.4801], ["Si", "2i", 0.2723, 0.9832, 0.1073], ["Si", "2i", 0.4494, 0.2242, 0.7124], ["O", "2i", 0.073, 0.4147, 0.8741], ["O", "2i", 0.1398, 0.7713, 0.4405], ["O", "2i", 0.0883, 0.9652, 0.1978], ["O", "2i", 0.1959, 0.7972, 0.9474], ["O", "2i", 0.1736, 0.4215, 0.3369], ["O", "2i", 0.2071, 0.1626, 0.6811], ["O", "2i", 0.3003, 0.5878, 0.662], ["O", "2i", 0.3222, 0.2017, 0.0734], ["O", "2i", 0.4406, 0.581, 0.1299], ["O", "2i", 0.4999, 0.728, 0.453], ["O", "2i", 0.4732, 0.9565, 0.2311]], "relaxed_in": "r²SCAN+U (U = 1 eV on V)", "starting_structure": "a calculated one from the Alexandria database"}, "values": {"sites": {"V1": {"Vzz_1e21_V_per_m2": 9.43, "asymmetry": 0.31, "Vzz_axis": "at 87° to its shortest bond (to O)", "isotope": "51V", "quadrupole_coupling_size_MHz": 11.9, "highest_NQR_line_MHz": 2.51}, "V2": {"Vzz_1e21_V_per_m2": 6.99, "asymmetry": 0.43, "Vzz_axis": "at 89° to its shortest bond (to O)", "isotope": "51V", "quadrupole_coupling_size_MHz": 8.79, "highest_NQR_line_MHz": 1.85}, "Si1": {"Vzz_1e21_V_per_m2": 2.08, "asymmetry": 0.48}, "Si2": {"Vzz_1e21_V_per_m2": -2.5, "asymmetry": 0.66}, "Si3": {"Vzz_1e21_V_per_m2": -1.83, "asymmetry": 0.4}, "Si4": {"Vzz_1e21_V_per_m2": 2.09, "asymmetry": 0.67}, "O1": {"Vzz_1e21_V_per_m2": 3.89, "asymmetry": 0.56, "isotope": "17O", "quadrupole_coupling_size_MHz": 2.41, "highest_NQR_line_MHz": 0.685}, "O2": {"Vzz_1e21_V_per_m2": 8.08, "asymmetry": 0.35, "isotope": "17O", "quadrupole_coupling_size_MHz": 5.0, "highest_NQR_line_MHz": 1.47}, "O3": {"Vzz_1e21_V_per_m2": 7.56, "asymmetry": 0.43, "isotope": "17O", "quadrupole_coupling_size_MHz": 4.68, "highest_NQR_line_MHz": 1.36}, "O4": {"Vzz_1e21_V_per_m2": -5.4, "asymmetry": 0.53, "isotope": "17O", "quadrupole_coupling_size_MHz": 3.34, "highest_NQR_line_MHz": 0.956}, "O5": {"Vzz_1e21_V_per_m2": -5.42, "asymmetry": 0.93, "isotope": "17O", "quadrupole_coupling_size_MHz": 3.36, "highest_NQR_line_MHz": 0.898}, "O6": {"Vzz_1e21_V_per_m2": 8.57, "asymmetry": 0.42, "isotope": "17O", "quadrupole_coupling_size_MHz": 5.31, "highest_NQR_line_MHz": 1.54}, "O7": {"Vzz_1e21_V_per_m2": 6.86, "asymmetry": 0.63, "isotope": "17O", "quadrupole_coupling_size_MHz": 4.25, "highest_NQR_line_MHz": 1.19}, "O8": {"Vzz_1e21_V_per_m2": -5.75, "asymmetry": 0.48, "isotope": "17O", "quadrupole_coupling_size_MHz": 3.56, "highest_NQR_line_MHz": 1.03}, "O9": {"Vzz_1e21_V_per_m2": 3.44, "asymmetry": 0.73, "isotope": "17O", "quadrupole_coupling_size_MHz": 2.13, "highest_NQR_line_MHz": 0.59}, "O10": {"Vzz_1e21_V_per_m2": 7.97, "asymmetry": 0.45, "isotope": "17O", "quadrupole_coupling_size_MHz": 4.94, "highest_NQR_line_MHz": 1.43}, "O11": {"Vzz_1e21_V_per_m2": 8.27, "asymmetry": 0.25, "isotope": "17O", "quadrupole_coupling_size_MHz": 5.12, "highest_NQR_line_MHz": 1.52}}}, "ground_state": {"method": "r²SCAN+U", "program": "dft", "energy_above_hull_meV_per_atom": 89, "magnetic_order": "antiferromagnetic", "kind_of_order_is_decided_in_this_method": false}, "notes_on_the_results": {"notes": ["By Löwdin's projections, V1's d orbitals hold 3.20 electrons, and dxy + dx²−y² − (dxz + dyz)/2 − dz² is +0.39, with z along the axis of Vzz; V2's d orbitals hold 3.20 electrons, and dxy + dx²−y² − (dxz + dyz)/2 − dz² is +0.37, with z along the axis of Vzz. These counts move charge from anions to cations, so they compare only between sites with like neighbours, and to about 0.03 electron. A positive imbalance makes Vzz more positive, but uneven p orbitals, which aren't counted, often outweigh it.", "Where the asymmetry is near 1, Vzz's sign and axis say little.", "The remaining notes are on the crystal's structure and ground state.", "The magnetic order is undecided, since the lowest states are too close to rank with confidence.", "The gap depends on the order: in r²SCAN+U and on the same k-points, another state, with a net moment of 4.0 μB per formula unit, has a gap that is 0.16 eV narrower.", "The electrons with a U may settle in several states, and this is the lowest that a search found in this cell."]}, "run_times": {"this_property": ["r²SCAN+U single point with electric field gradients (34 atoms, 120 k-points, spin-polarised): 97 s on 16 vCPUs (AMD EPYC).", "r²SCAN+U single point (34 atoms, 120 k-points, spin-polarised): 2.5 min on 16 vCPUs (AMD EPYC).", "Together these used 67 vCPU-minutes."]}}